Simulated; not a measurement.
{"property": "formation energy and charge levels of a defect in a 2D semiconductor or insulator", "host": "monolayer GaSe (GaSe type)", "formula": "GaSe", "defect": "an adatom of W", "symbol": "W_ad", "series": ["Adatoms on monolayer GaSe, with what is put in changing", "Monolayers with W as an adatom, with the host changing"], "method": "Plane-wave PAW DFT in our DFT code, on a free-standing monolayer that repeats only in its plane, with no symmetry and no vibrations. r²SCAN+rVV10 made 115 rough relaxations in a cell of 48 sites at one k-point, from different sites, remade bonds, random moves and net spins, and from the lowest neutral shapes among 120 relaxations in a learned potential. The search had no starts from the learned potential PET-MAD. In 3,051 other cases its starts gave a neutral form over 0.1 eV (4% of a typical gap) below the other first starts' in 1.0%, and such a form of another defect in 2.4%. That test covered only neutral states. r²SCAN+rVV10 relaxed the lowest few at each charge in the main cell of 144 sites at Γ, and HSE06, which has no dispersion here, relaxed the lowest few of those, and each charge's shape at the next. r²SCAN+rVV10 also tried HSE06's lowest. rev-vdW-DF2 relaxed only r²SCAN+rVV10's lowest, or failing that HSE06's. Each of these three functionals has its own lattice, which is held. Forces were brought under 0.025 eV/Å. The charges from −2 to +2 were tried. The screened hybrid is a single point on HSE06's structure. It is r²SCAN with a share of exact exchange that follows the sheet's calculated screening, from 13% at short range to 100% at long range. Spin–orbit coupling is only in the values that name it, which are single points with any moment along the normal. Each listed charge's lowest state in the main cell was tested by our DFT code's search for lower electronic states. A charged cell is corrected to a lone defect by our own form of the dielectric-slab correction (after Komsa and others, Phys. Rev. X 4, 031044), with r²SCAN+rVV10's static polarisabilities and the far atoms' potentials. The large cell has 256 sites.", "lab_check_and_known_error": "This kind missed its lab check for levels, sites and ionisation energies, and passed it for the type of doping. The levels were measured by tunnelling in Mo and W dichalcogenides on substrates, while these sheets are free, and are themselves uncertain by 0.1 to 0.35 eV. With spin–orbit shifts added, HSE06's one-electron levels missed 21 measured depths by 0.30 eV on average (14% of the gap, against a mark of 10%), mostly by being shallower, and ordered 87% of clearly different pairs rightly. Its charge transition levels missed 12 by 0.29 eV (15%), the screened hybrid's by 0.27 (14%), and both ordered only 55% rightly. HSE06 had the measured type of doping in 24 of 26 cases, and the site, shape or spin in 10 of 14, some of them measured on thicker crystals, and two hosts' ionisation energies missed by 3% on average. Before doubtful measurements were set aside those were 25 of 29, 10 of 15 and, for three hosts, 6%. No formation energy was checked against a measurement. In r²SCAN+rVV10, and mostly in Mo and W dichalcogenides, a cell about twice as large moved formation energies and levels by 0.02 eV on average (under 1% of the mean energy or gap), though a shallow carrier's can move by 0.2. In that functional VASP repeated 49 formation energies to 0.02 eV on average (0.7% of their mean size), and 99 levels to under 0.01 eV (0.3% of the gap). In 59 cases from across this kind, a search with three times the starts found an HSE06 state that was over 0.1 eV lower (4% of a typical gap) at 10 of 195 charges, by up to 0.85 eV, though at none in a Mo or W dichalcogenide.", "definitions": "A defect counts as named while its guests stay near their sites and no other atom leaves its own by most of a bond. Other defects of the same atoms, such as swaps, weren't searched in full. Charge transition levels are thermodynamic, between the lowest shapes and spins found at each charge, and include the weakly screened energy of charging a sheet in vacuum. Of the band gaps, only the screened hybrid's and G₀W₀'s have that energy too, so a level just beyond another method's edge (a negative depth) can be inside a free sheet's gap. The screened hybrid's depths can be a few tenths of an eV too large, as its gap is mostly wider than G₀W₀'s and lacks spin–orbit coupling. A substrate or a dielectric would narrow the gap, and make donors and acceptors shallower. A carrier spreads over the cell if its mean weight on the outer half of the atoms is over 60% of that on all. A charge that is only such a carrier isn't counted, and a method that doesn't hold a charge has no value for its levels. A defect that is positive at mid-gap acts as a donor, and one that is negative as an acceptor, while a neutral one may still be a deep trap. There two charges are given where a level lies within 0.1 eV, and a neutral defect's spread carrier counts as given up. The screening length is 2π times the in-plane polarisability. One-electron levels are Kohn–Sham eigenvalues above that method's valence band, aligned by the far atoms with no charge correction. They're among the ten bands on either side of the last filled one, less those that spread over the cell. Without spin or spin–orbit coupling each holds two electrons. HSE06's solid reservoirs have r²SCAN+rVV10's cells, which are scaled to its own minimum unless they hold layers, chains or molecules. In a limit that is rich in one of the host's elements, the monolayer sets the other's, and no further compound is considered. A method in which the monolayer is unstable against its elements has no such limits. Heights count from the bent sheet, and nearest atoms are in Å from the defect's middle, with z along the normal. Moments are Hirshfeld's. A small v is a vacancy.", "notes": ["In HSE06 and r²SCAN+rVV10 neutral W_ad is metastable, since the same atoms are lower as another defect, which is described at the end. No barrier between them was calculated, and no other neutral value is of that form.", "In r²SCAN+rVV10 the level to the charge -2 lies well inside the conduction band, and isn't listed."], "host_values": {"lattice_constants_Å": {"HSE06": [3.776], "r²SCAN+rVV10": [3.751], "rev-vdW-DF2": [3.793]}, "bonds_in_HSE06_Å": {"Ga–Ga": [2.46], "Ga–Se": [2.47]}, "band_gap_eV": {"HSE06": 2.85, "screened hybrid": 3.74, "r²SCAN+rVV10": 2.59, "rev-vdW-DF2": 1.86, "r²SCAN+rVV10 with spin–orbit coupling": 2.57, "G₀W₀ from r²SCAN, on HSE06's structure": 3.68}, "valence_band_from_the_vacuum_eV": {"HSE06": -6.31, "screened hybrid": -6.79, "r²SCAN+rVV10": -6.08, "rev-vdW-DF2": -6.02, "r²SCAN+rVV10 with spin–orbit coupling": -6.06}, "static_screening_length_in_r²SCAN+rVV10_Å": 37.5, "carriers_trapped_by_the_perfect_sheet": {"about": "In the same cells and methods, the sheet with no defect was searched for a pair of holes or of electrons that traps itself, from joined atoms and broken bonds, and in HSE06 for a single carrier, from a few distortions. A positive depth means that they are lower trapped than in the band, and a negative one that the state is metastable. No barrier to trapping was calculated, and none of this was checked against a measurement.", "states": [{"carriers": "two electrons", "structure_in_HSE06": "One Ga lies 0.44 Å inwards and 0.91 Å sideways from a site of Ga, with 2 Ga at 2.42 and 2.65 Å and 2 Se at 2.49 Å. From it, that site's other neighbours are 1 Se at 3.48 Å. One Ga lies 0.45 Å inwards and 0.92 Å sideways from a site of Ga, with 2 Ga at 2.42 and 2.65 Å and 2 Se at 2.48 and 2.50 Å. From it, that site's other neighbours are 1 Se at 3.50 Å. Those two sites are 4.51 Å apart.", "transition": "(0/-2)", "below_the_conduction_band_eV": {"HSE06": -0.55, "screened hybrid": -0.11, "r²SCAN+rVV10": -0.57}}, {"carriers": "a hole", "structure_in_HSE06": "No bond is made or broken. The largest moment is 0.08 μB, on Se.", "transition": "(+1/0)", "above_the_valence_band_eV": {"HSE06": -0.27, "screened hybrid": 0.17}}, {"carriers": "two holes", "structure_in_HSE06": "Of the host's atoms, these have drawn apart: Ga–Ga from 2.46 to 4.26 Å.", "transition": "(+2/0)", "above_the_valence_band_eV": {"HSE06": -0.57, "screened hybrid": -0.21, "r²SCAN+rVV10": -0.91}}]}, "formation_energy_eV_per_formula_unit": {"HSE06": -1.42, "r²SCAN+rVV10": -1.26, "rev-vdW-DF2": -1.06}}, "formation_energy_when_neutral_eV": {"caution": "Some of these results are doubtful; see the notes after them.", "from bcc W": {"HSE06": 5.08, "r²SCAN+rVV10": 5.12, "rev-vdW-DF2": 4.48, "r²SCAN+rVV10 in the large cell": 5.14}, "notes_on_the_results": {"caution": ["At the charge 0 the same atoms were 0.4 eV lower as another defect, in HSE06, which isn't counted."]}}, "energy_released_as_the_free_neutral_atom_joins_the_sheet_eV": {"HSE06": 2.59, "r²SCAN+rVV10": 3.23, "rev-vdW-DF2": 4.25, "r²SCAN+rVV10 in the large cell": 3.22}, "charge_with_the_Fermi_level_at_mid_gap": {"HSE06": "0", "screened hybrid": "0", "r²SCAN+rVV10": "0", "rev-vdW-DF2": "0"}, "charges_stable_within_the_gap": {"HSE06": [1, 0, -1], "screened hybrid": [1, 0, -1]}, "charge_transition_levels": [{"transition": "(+2/+1)", "caution": "Some of these results are doubtful; see the notes after them.", "from_the_vacuum_eV": {"HSE06": -6.78, "screened hybrid": -6.83, "r²SCAN+rVV10": -6.85, "rev-vdW-DF2": -6.94, "r²SCAN+rVV10 with spin–orbit coupling": -6.87, "r²SCAN+rVV10 in the large cell": -6.87}, "above_the_valence_band_eV": {"HSE06": -0.47, "screened hybrid": -0.03, "r²SCAN+rVV10": -0.77, "rev-vdW-DF2": -0.92, "r²SCAN+rVV10 with spin–orbit coupling": -0.81, "r²SCAN+rVV10 in the large cell": -0.79}, "below_the_conduction_band_eV": {"HSE06": 3.31, "screened hybrid": 3.77, "r²SCAN+rVV10": 3.36, "rev-vdW-DF2": 2.79, "r²SCAN+rVV10 with spin–orbit coupling": 3.38, "r²SCAN+rVV10 in the large cell": 3.38}, "notes_on_the_results": {"caution": ["In HSE06 and the screened hybrid the perfect sheet's own level for trapped holes is deeper than this one or within 0.2 eV of it, so in this step the defect holds them little better, if at all. At the charge +2 the same atoms were 0.5 eV lower as another defect, in HSE06, which isn't counted."]}}, {"transition": "(+1/0)", "caution": "Some of these results are doubtful; see the notes after them.", "from_the_vacuum_eV": {"HSE06": -5.62, "screened hybrid": -5.61, "r²SCAN+rVV10": -5.66, "rev-vdW-DF2": -5.88, "r²SCAN+rVV10 with spin–orbit coupling": -5.65, "r²SCAN+rVV10 in the large cell": -5.68}, "above_the_valence_band_eV": {"HSE06": 0.7, "screened hybrid": 1.18, "r²SCAN+rVV10": 0.42, "rev-vdW-DF2": 0.14, "r²SCAN+rVV10 with spin–orbit coupling": 0.4, "r²SCAN+rVV10 in the large cell": 0.4}, "below_the_conduction_band_eV": {"HSE06": 2.15, "screened hybrid": 2.56, "r²SCAN+rVV10": 2.17, "rev-vdW-DF2": 1.73, "r²SCAN+rVV10 with spin–orbit coupling": 2.17, "r²SCAN+rVV10 in the large cell": 2.19}, "notes_on_the_results": {"caution": ["At the charge 0 the same atoms were 0.4 eV lower as another defect, in HSE06, which isn't counted."]}}, {"transition": "(0/-1)", "caution": "Some of these results are doubtful; see the notes after them.", "from_the_vacuum_eV": {"HSE06": -3.99, "screened hybrid": -4.09, "r²SCAN+rVV10": -3.97, "rev-vdW-DF2": -4.06, "r²SCAN+rVV10 with spin–orbit coupling": -3.96, "r²SCAN+rVV10 in the large cell": -3.95}, "above_the_valence_band_eV": {"HSE06": 2.32, "screened hybrid": 2.71, "r²SCAN+rVV10": 2.12, "rev-vdW-DF2": 1.96, "r²SCAN+rVV10 with spin–orbit coupling": 2.1, "r²SCAN+rVV10 in the large cell": 2.13}, "below_the_conduction_band_eV": {"HSE06": 0.52, "screened hybrid": 1.03, "r²SCAN+rVV10": 0.48, "rev-vdW-DF2": -0.09, "r²SCAN+rVV10 with spin–orbit coupling": 0.47, "r²SCAN+rVV10 in the large cell": 0.46}, "notes_on_the_results": {"caution": ["At the charge 0 the same atoms were 0.4 eV lower as another defect, in HSE06, which isn't counted. At the charge -1 the same atoms were 0.4 eV lower as another defect, in r²SCAN+rVV10's rough search, which isn't counted."]}}], "agreement_of_the_methods": "HSE06, r²SCAN+rVV10 and rev-vdW-DF2 agree on the sign of the formation energy from the elements, and span 0.64 eV, or 12% of the largest. HSE06, screened hybrid, r²SCAN+rVV10 and rev-vdW-DF2 agree on its charge at mid-gap. From the vacuum, the 4 functionals' (+2/+1) levels span 0.16 eV, or 6% of HSE06's gap. From the vacuum, the 4 functionals' (+1/0) levels span 0.27 eV, or 9% of HSE06's gap. From the vacuum, the 4 functionals' (0/-1) levels span 0.12 eV, or 4% of HSE06's gap.", "states": [{"charge": 2, "method": "HSE06", "net_spin_μB": 2, "structure": "One W lies 0.65 Å beyond the sheet's outer plane of atoms, in line with a site of Ga along the normal, with 1 Ga at 2.40 Å and 3 Se at 2.43 Å. Of the host's atoms, these have drawn apart: Ga–Se from 2.47 to 3.22 Å (×2) and Ga–Se from 2.47 to 3.23 Å.", "largest_moments_μB": ["W 1.47", "Se 0.11", "Se 0.11", "Se 0.11"], "Bader_charges_e": ["W +0.96"], "one_electron_levels_in_the_gap_eV": {"HSE06": ["1.53 (×2): up, empty, 43% on W, 35% on Se, 22% on Ga", "2.29 (×2): up, empty, 66% on Ga, 30% on Se", "2.45: up, empty, 38% on Ga, 34% on Se, 29% on W", "2.84: up, empty, 60% on Ga, 38% on Se", "1.60 (×2): down, empty, 36% on Ga, 33% on W, 32% on Se", "2.01 (×2): down, empty, 43% on W, 34% on Se, 23% on Ga", "2.47 (×2): down, empty, 58% on Ga, 29% on Se, 13% on W", "2.67: down, empty, 46% on Se, 43% on Ga, 12% on W", "2.71: down, empty, 49% on Ga, 45% on Se, 6% on W"], "r²SCAN+rVV10 with spin–orbit coupling": ["0.96: empty", "1.04: empty", "1.09: empty", "1.16: empty", "1.43: empty", "1.48: empty", "1.85 (×2): empty", "2.06 (×2): empty", "2.10: empty", "2.28: empty", "2.45 (×2): empty", "2.54 (×4): empty"]}, "charge_correction_eV": 3.0, "nearest_atoms": ["W 0.00 0.00 2.93", "Ga -0.01 0.01 0.54", "Se 2.09 -1.20 2.68", "Se -2.09 -1.20 2.67", "Se 0.00 2.41 2.67"], "next_states_found": [{"higher_by_eV": {"HSE06": 0.01}, "net_spin_μB": 2, "structure": "One W lies 0.37 Å beyond the sheet's outer plane of atoms, in a hollow, with 3 Se at 2.41 Å and 3 Ga at 2.53 and 2.96 (×2) Å. Of the host's atoms, these have drawn apart: Ga–Se from 2.47 to 2.98 Å and Ga–Se from 2.47 to 3.24 Å (×2)."}]}, {"charge": 1, "method": "HSE06", "net_spin_μB": 1, "structure": "One Se lies 1.04 Å outwards and 0.44 Å sideways from a site of Se, with 1 W at 2.34 Å and 1 Ga at 2.57 Å. From it, that site's other neighbours are 2 Ga at 3.31 Å. One W lies 0.34 Å beyond the sheet's outer plane of atoms, in a hollow, with 3 Se at 2.34 and 2.50 (×2) Å and 3 Ga at 2.54 (×2) and 3.05 Å.", "largest_moments_μB": ["W 0.77", "Ga 0.05"], "Bader_charges_e": ["Se -0.61", "W +0.78"], "one_electron_levels_in_the_gap_eV": {"HSE06": ["0.21: up, filled, 42% on Se, 36% on W, 23% on Ga", "1.70: up, empty, 49% on W, 33% on Se, 18% on Ga", "2.29: up, empty, 38% on Se, 38% on W, 25% on Ga", "2.56: up, empty, 45% on Ga, 37% on Se, 18% on W", "2.68: up, empty, 58% on Ga, 39% on Se", "2.83: up, empty, 61% on Ga, 36% on Se", "0.03: down, filled, 50% on Se, 38% on Ga, 12% on W", "1.85: down, empty, 41% on W, 31% on Se, 28% on Ga", "2.02: down, empty, 48% on W, 29% on Se, 22% on Ga", "2.47: down, empty, 35% on Se, 34% on W, 31% on Ga", "2.66: down, empty, 53% on Ga, 38% on Se, 9% on W", "2.72: down, empty, 52% on Ga, 43% on Se, 6% on W", "2.84: down, empty, 60% on Ga, 36% on Se"], "r²SCAN+rVV10 with spin–orbit coupling": ["0.00: filled", "0.29: filled", "1.19: empty", "1.30: empty", "1.49: empty", "1.84: empty", "1.97: empty", "2.15: empty", "2.22 (×2): empty", "2.30: empty", "2.38 (×2): empty"]}, "charge_correction_eV": 0.74, "nearest_atoms": ["Se 0.00 -1.11 3.41", "W 0.00 1.11 2.68", "Ga 0.00 -2.83 1.50", "Ga 1.76 0.36 1.01", "Ga -1.76 0.36 1.01", "Se 1.88 2.76 2.61", "Se -1.88 2.76 2.61", "Ga 0.00 3.79 1.23", "Se -1.95 -4.01 2.42", "Se 1.95 -4.01 2.42", "Se 3.67 -0.62 2.29", "Se -3.67 -0.62 2.29"], "next_states_found": [{"higher_by_eV": {"HSE06": 0.43}, "net_spin_μB": 3, "structure": "One W lies 0.55 Å beyond the sheet's outer plane of atoms, with 1 Ga at 2.39 Å and 3 Se at 2.45 and 2.51 (×2) Å. Of the host's atoms, these have drawn apart: Ga–Se from 2.47 to 3.11 Å, Ga–Se from 2.47 to 3.14 Å and Ga–Se from 2.47 to 3.72 Å."}]}, {"charge": 0, "method": "HSE06", "net_spin_μB": 0, "structure": "One W lies 0.30 Å beyond the sheet's outer plane of atoms, in a hollow, with 3 Se at 2.43 Å and 3 Ga at 2.55 Å. Of the host's atoms, these have drawn apart: Ga–Se from 2.47 to 2.97 Å, Ga–Se from 2.47 to 2.98 Å (×2), Ga–Se from 2.47 to 2.99 Å, Ga–Se from 2.47 to 3.00 Å and Ga–Se from 2.47 to 3.01 Å.", "Bader_charges_e": ["W +0.67"], "one_electron_levels_in_the_gap_eV": {"HSE06": ["0.22 (×3): filled, 44% on Se, 33% on Ga, 23% on W", "2.36 (×2): empty, 38% on Ga, 34% on Se, 29% on W", "2.58: empty, 39% on Ga, 38% on Se, 22% on W"], "r²SCAN+rVV10 with spin–orbit coupling": ["0.09 (×2): filled", "0.21 (×2): filled", "0.28 (×2): filled", "1.88 (×4): empty", "2.17 (×2): empty", "2.41 (×4): empty"]}, "nearest_atoms": ["W 0.00 0.00 2.67", "Se 0.00 -2.40 3.05", "Se -2.08 1.21 3.03", "Se 2.09 1.21 3.02", "Ga -1.69 -0.96 1.02", "Ga 1.69 -0.96 1.02", "Ga 0.00 1.95 1.02"], "next_states_found": [{"higher_by_eV": {"HSE06": 0.05}, "net_spin_μB": 2, "structure": "One Se lies 1.21 Å outwards and 0.64 Å sideways from a site of Se, with 1 W at 2.33 Å and 1 Ga at 2.50 Å. From it, that site's other neighbours are 2 Ga at 3.56 Å. One W lies 0.30 Å beyond the sheet's outer plane of atoms, in a hollow, with 3 Se at 2.33 and 2.66 (×2) Å and 3 Ga at 2.50 (×2) and 3.32 Å."}]}, {"charge": -1, "method": "HSE06", "net_spin_μB": 1, "structure": "One W lies 0.26 Å beyond the sheet's outer plane of atoms, in a hollow, with 3 Se at 2.39 and 2.57 (×2) Å and 3 Ga at 2.49 (×2) and 2.62 Å. Of the host's atoms, these have drawn apart: Ga–Se from 2.47 to 2.97 Å (×2), Ga–Se from 2.47 to 3.27 Å and Ga–Se from 2.47 to 3.28 Å.", "largest_moments_μB": ["W 0.81", "Se 0.07", "Se 0.07"], "Bader_charges_e": ["W +0.60"], "one_electron_levels_in_the_gap_eV": {"HSE06": ["0.03: up, filled, 64% on Se, 36% on Ga", "0.06: up, filled, 64% on Se, 36% on Ga", "0.23: up, filled, 40% on Se, 34% on Ga, 26% on W", "0.37: up, filled, 41% on Se, 37% on Ga, 22% on W", "0.79: up, filled, 37% on Se, 34% on W, 29% on Ga", "1.39: up, filled, 42% on W, 40% on Se, 17% on Ga", "2.82 (×2): up, empty, 44% on Ga, 40% on Se, 16% on W", "0.03: down, filled, 64% on Se, 36% on Ga", "0.06: down, filled, 64% on Se, 36% on Ga", "0.37: down, filled, 38% on Se, 35% on Ga, 26% on W", "0.57: down, filled, 41% on Ga, 41% on Se, 17% on W", "1.01: down, filled, 41% on Se, 31% on Ga, 28% on W", "2.82: down, empty, 52% on Ga, 42% on Se, 6% on W"], "r²SCAN+rVV10 with spin–orbit coupling": ["0.03 (×3): filled", "0.05: filled", "0.24: filled", "0.28: filled", "0.40: filled", "0.52: filled", "0.77: filled", "0.93: filled", "1.49: filled", "2.33 (×2): empty", "2.41: empty", "2.47 (×2): empty", "2.50: empty", "2.56: empty"]}, "charge_correction_eV": 0.73, "nearest_atoms": ["W 0.00 0.00 2.70", "Se 0.00 -2.30 3.34", "Ga 1.77 -0.70 1.09", "Ga -1.77 -0.70 1.10", "Se 1.98 1.62 2.94", "Se -1.98 1.62 2.94", "Ga 0.00 2.13 1.17"]}], "lowest_neutral_shapes_of_the_search": [{"method": "r²SCAN+rVV10, roughly, in the small cell", "above_the_lowest_eV": 0.0, "net_spin_μB": 0, "structure": "One W lies 0.28 Å beyond the sheet's outer plane of atoms, in a hollow, with 3 Se at 2.43 (×2) and 2.45 Å and 3 Ga at 2.53 and 2.55 (×2) Å. Of the host's atoms, these have drawn apart: Ga–Se from 2.46 to 2.91 Å, Ga–Se from 2.46 to 2.99 Å, Ga–Se from 2.46 to 3.01 Å (×2) and Ga–Se from 2.46 to 3.03 Å."}, {"method": "r²SCAN+rVV10, roughly, in the small cell", "above_the_lowest_eV": 0.12, "net_spin_μB": 2, "structure": "One Se lies 1.25 Å outwards and 0.65 Å sideways from a site of Se, with 1 W at 2.33 Å and 1 Ga at 2.50 Å. From it, that site's other neighbours are 2 Ga at 3.59 Å. One W lies 0.28 Å beyond the sheet's outer plane of atoms, in a hollow, with 3 Se at 2.33, 2.64 and 2.66 Å and 3 Ga at 2.49 (×2) and 3.30 Å."}, {"method": "r²SCAN+rVV10, roughly, in the small cell", "above_the_lowest_eV": 0.19, "net_spin_μB": 2, "structure": "One Se lies 1.71 Å outwards and 0.61 Å sideways from a site of Se, with 1 W at 2.30 Å and 1 Ga at 2.72 Å. From it, that site's other neighbours are 2 Ga at 3.91 Å. One W lies 0.26 Å outwards and 1.16 Å sideways from a site of Se, with 3 Se at 2.30, 2.67 and 2.70 Å and 3 Ga at 2.50 (×2) and 2.95 Å. Around a taken site of Se, Ga–Ga has closed from 3.75 to 3.14 Å and Ga–Ga has closed from 3.75 to 3.16 Å."}, {"method": "r²SCAN+rVV10, roughly, in the small cell", "above_the_lowest_eV": 0.84, "net_spin_μB": 0, "structure": "One W lies 0.25 Å beyond the sheet's outer plane of atoms, in line with a site of Ga along the normal, with 1 Ga at 2.26 Å and 3 Se at 2.46 Å. Of the host's atoms, these have drawn apart: Ga–Se from 2.46 to 3.57 Å and Ga–Se from 2.46 to 3.58 Å (×2)."}], "the_same_neutral_atoms_as_another_defect": {"lower_by_eV": {"HSE06": 0.39, "r²SCAN+rVV10": 0.43}, "method": "HSE06", "net_spin_μB": 0, "structure": "One Se lies 2.08 Å outwards and 0.07 Å sideways from a site of Se, with 1 W at 2.21 Å. From it, that site's other neighbours are 3 Ga at 3.42 and 4.00 (×2) Å. One W lies 0.10 Å outwards and 1.03 Å sideways from a site of Se, with 3 Se at 2.21 and 2.71 (×2) Å and 3 Ga at 2.51 (×2) and 2.74 Å. Around a taken site of Se, Ga–Ga has closed from 3.78 to 3.11 Å (×2)."}, "run_times": ["r²SCAN+rVV10 single point in our DFT code (48 atoms): 17 s on 4 vCPUs (AMD EPYC).", "r²SCAN+rVV10 rough relaxations of the search, up to eight in turn, in our DFT code, 24 runs (49 atoms): 56 to 6,910 s each on 4 vCPUs (AMD EPYC 9755).", "relaxations with a learned potential, and not DFT (49 atoms): 9 s on one shared H100.", "r²SCAN+rVV10 single point in our DFT code, 6 runs (144 to 145 atoms): 64 to 451 s each on 16 vCPUs (AMD EPYC, AMD EPYC 9755, Intel Xeon 6975P-C).", "r²SCAN+rVV10 relaxation in our DFT code, 11 runs (145 atoms): 183 to 663 s each on 16 vCPUs (AMD EPYC 9755, Intel Xeon 6975P-C).", "HSE06 single point in our DFT code (144 atoms): 14 s on one H200.", "HSE06 relaxation in our DFT code, 13 runs (145 atoms): 15 to 46 s each on one H100.", "r²SCAN+rVV10 search for a lower electronic state in our DFT code, 6 runs (145 atoms): 608 to 1,164 s each on 16 vCPUs (AMD EPYC 9755).", "HSE06 search for a lower electronic state in our DFT code, 7 runs (145 atoms): 47 to 85 s each on one H100.", "screened hybrid single point in our DFT code (144 atoms): 48 s on one H200.", "screened hybrid single point with a search for a lower electronic state in our DFT code, 4 runs (145 atoms): 73 to 177 s each on one H100.", "rev-vdW-DF2 single point in our DFT code (144 atoms): 47 s on 16 vCPUs (AMD EPYC).", "rev-vdW-DF2 relaxation with a search for a lower electronic state in our DFT code, 4 runs (145 atoms): 213 to 819 s each on 16 vCPUs (AMD EPYC 9755).", "r²SCAN+rVV10 spin–orbit single point in our DFT code (144 atoms): 16 s on one H200.", "r²SCAN+rVV10 spin–orbit single point with a search for a lower electronic state in our DFT code, 4 runs (145 atoms): 25 to 63 s each on one H100.", "r²SCAN+rVV10 single point in our DFT code (256 atoms): 174 s on 32 vCPUs (AMD EPYC).", "r²SCAN+rVV10 relaxation in our DFT code, 4 runs (257 atoms): 21 to 39 s each on one H100."]}